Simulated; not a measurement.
{"formula": "KNiPuS3", "space_group": "Cmcm", "property": "magnetic ground state among collinear orders", "method": {"name": "r²SCAN", "program": "dft", "known_error": "On compounds of Ce, Yb and the actinides in our tests, it told rightly whether a magnet has a net moment or is an antiferromagnet in 29 of 41, and gave moments to 30 of 43 that have no magnetic order."}, "notes": ["The moments are spins alone, and a site's is that within a sphere whose radius is about 0.4 of its atom's shortest bond.", "A label such as S1 counts that element's sites, in the structure's order.", "The values with spin–orbit coupling rest on a further run, with no atom moved and the spins started along c. All the others leave it out. A small change in an actinide's spin doesn't show that the coupling matters little.", "A partly filled 5f shell has several states in r²SCAN, and a calculation can end in one that is up to 0.1 eV per atom above the lowest, with another gap and another ranking of the magnetic orders.", "The moments on plutonium are the spins alone, without the orbital moment, which opposes the spin and is usually as large or larger. The real moments on plutonium, and their order, may be quite different, or they may vanish. With five 5f electrons plutonium's real moment is about 1 μB at most, and with six it is zero, so a larger spin here doesn't mean a larger real moment.", "r²SCAN puts the filled 5f levels of plutonium too high and the empty ones too low, so the real gap may be much wider than r²SCAN's."], "caution": "Some of these results are doubtful; see the notes after them.", "structure": {"cell": {"a": 3.969, "b": 13.761, "c": 10.358}, "sites": [["K", "4c", 0, 0.2591, 0.25], ["Ni", "4c", 0, 0.5339, 0.25], ["Pu", "4a", 0, 0, 0], ["S", "4c", 0, 0.9459, 0.25], ["S", "8f", 0, 0.376, 0.568]], "relaxed_in": "r²SCAN", "starting_structure": "a calculated one from the Open Quantum Materials Database"}, "values": {"magnetic_order": "antiferromagnetic", "kind_of_order_is_decided_in_this_method": false, "net_moment_μB_per_formula_unit": 0.0, "site_moments_μB": {"Ni": [1.04, -1.04], "Pu": [4.25, -4.25], "S1": [0.14, -0.14], "S2": [0.13, -0.13]}, "with_spin_orbit": {"sizes_of_spin_moments_μB": {"Ni": 1.03, "Pu": 4.05}}, "without_it_on_the_same_k_points": {"sizes_of_spin_moments_μB": {"Ni": 1.04, "Pu": 4.25}}, "list_of_orders": [{"order": "the ground state's order (spins opposed in all of the Ni–Pu pairs at 3.30 Å, none of the Pu–Pu pairs at 5.18 Å, none of the Ni–Ni pairs at 5.26 Å and none of the Ni–Pu pairs at 6.92 Å)", "energy_meV_per_magnetic_atom": -0.4}, {"order": "Ni opposed to Pu (spins opposed in all of the Ni–Pu pairs at 3.30 Å, none of the Pu–Pu pairs at 5.18 Å, none of the Ni–Ni pairs at 5.26 Å and all of the Ni–Pu pairs at 6.92 Å)", "energy_meV_per_magnetic_atom": 0}, {"order": "spins opposed in half of the Ni–Pu pairs at 3.30 Å, all of the Pu–Pu pairs at 5.18 Å, none of the Ni–Ni pairs at 5.26 Å and half of the Ni–Pu pairs at 6.92 Å", "energy_meV_per_magnetic_atom": 64}]}, "ground_state": {"method": "r²SCAN", "program": "dft", "energy_above_hull_meV_per_atom": 4}, "notes_on_the_results": {"notes": ["By their coarse meshes of k-points, the list's energies can be several meV off.", "The magnetic order is undecided, since the lowest states are too close to rank with confidence. One of them has a net moment of 3.0 μB per formula unit, and the values are for another. Spins are opposed in all of the Ni–Pu pairs at 3.30 Å and in none of the Ni–Ni pairs at 3.97 Å. The spins form alternating (012) layers, 2.4 Å apart. The pairs that S bridges at over 140° are Pu–S–Pu at 5.18 Å (148°), all parallel.", "This is the lowest state found from 13 collinear starts. The list's distances and energies, per Ni or Pu atom, are from rougher runs with fewer k-points, on the structure relaxed from parallel spins. With the full k-points, and relaxed only where that promised a gain, this state lies 0.3 meV per Ni or Pu atom below the state that parallel spins led to. Relaxing this order promised next to no gain, so its structure is the one to which the parallel start relaxed. Some spins of a parallel start turned over by themselves, so there is no relaxed parallel state to compare with. The list leaves out further states, from +17.1 up."]}}